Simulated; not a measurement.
{"formula": "MgGa2SiAs4", "space_group": "I-42m", "property": "self-trapping of a carrier as a small polaron", "of": {"carrier": "electron"}, "method": {"name": "r²SCAN supercell at one k-point, searched from several distortions in PBEsol, with the carrier's self-interaction avoided by taking its energy from an orbital of the distorted, neutral cell and its forces from a run with a twentieth of it", "program": "VASP 6.6.1, with our DFT code for the permittivities", "known_error": "In 34 cases in oxides and halides, of which only three were free holes, it agreed with measurement on whether a carrier traps itself."}, "notes": ["A starting distortion around a single atom was calculated for Ga, and for no other element.", "The remaining notes are on the crystal's structure and ground state.", "The gap in r²SCAN is typically 20 to 30% too narrow, by our tests."], "structure": {"cell": {"a": 5.769, "c": 11.111}, "sites": [["Mg", "2a", 0, 0, 0], ["Ga", "4d", 0, 0.5, 0.25], ["Si", "2b", 0, 0, 0.5], ["As", "8i", 0.2341, 0.2341, 0.3751]], "relaxed_in": "r²SCAN", "starting_structure": "a calculated one from the Alexandria database"}, "values": {"trapping_energy_eV": 0.0}, "ground_state": {"method": "r²SCAN", "program": "our DFT code", "energy_above_hull_meV_per_atom": 14, "magnetic_order": "none"}, "notes_on_the_results": {"notes": ["The supercell has 48 atoms, and its images lie 10.7 Å apart. In that cell, at one mean-value k-point, away from Γ, VASP relaxed two starting distortions with PBEsol, in which none bound the electron, and then the likeliest of them with r²SCAN. In r²SCAN, at that k-point, the undistorted cell's lowest empty orbital is 53% on Ga and 43% on As, counting only what lies within spheres about the atoms, which would miss much of it if it is s-like.", "No self-trapped electron was found. From the likeliest starting structure it spread too far to count as localised in both functionals, even when the forces that it exerts on the atoms were artificially increased. So the trapping energy is given as 0. A large polaron, wider than the cell, isn't ruled out."]}, "run_times": {"this_property": ["Our DFT code, r²SCAN single point (8 atoms, 75 k-points): 7 s on 4 vCPUs (AMD EPYC).", "Our DFT code, r²SCAN DFPT Γ-point phonons, permittivity and Born charges with their ground state (8 atoms, 147 k-points, 8×8×8 k-mesh for the density and further k-points of its own for the field's response): 46 s on 16 vCPUs (AMD EPYC)."]}}